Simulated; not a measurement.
{"kind": "the pinning of a ferroelectric domain wall by a point defect", "material": "AlN", "phase": "wurtzite (P6₃mc), whose non-polar parent has flat hexagonal layers. That phase is assumed, and needn't be the stable one, nor switch in practice", "condition": "on its own relaxed lattice", "wall": "180° wall on (10-10), the zigzag inversion boundary IDB*", "defect": "Sc in place of Al paired with O in place of N, with a charge of +1", "site": "at (0.333, 0.667, 0) and (0.667, 0.333, 0) of the non-polar parent's cell", "method": "Plane-wave PAW DFT at 0 K, with no applied field and no zero-point energy, in our DFT code, whose builds are named with the runs below. The main method is r²SCAN+rVV10, on whose forces the structures were relaxed. The periodic cell has 216 sites and two walls, and is 24 Å long. Its vectors are held at the clean cell's, midway through a step. The defect repeats every 9.3 Å along the wall, one to 93 Å², and every energy is for that area. A uniform background balances its charge, with no correction. Its images make a charged sheet, whose field can attract a wall that is more polarisable than a domain. One wall was put at 4 places, 2.7 Å apart. At each, the defect began on its own site, wherever the switching had carried that, and its diffusion wasn't searched. Deep in a domain the defect lies 6.7 Å or more from either wall. Each time DFT relaxed it, the learned potential PET-MAD then relaxed 11 shaken copies, and DFT tried the lowest other forms that it found, and those from the wall's other places, if any. A wall's stated distance leaves out any slide or lean of under a fifth of a step. At its lowest place, the host's moves and any empty site count from a clean cell whose wall lies only about there, which can shift them by 0.1 Å or more. A climbing elastic band joins each place to the next. It began on the clean wall's path, and on another too where PET-MAD found a lower one from other orders of the moving rows. The wall was held flat, so that all the rows of atoms in one plane reverse together, and PET-MAD proposed the band's steps. A wall that moves row by row meets lower barriers. The values in r²SCAN, PBEsol, LDA and HSE06 are single points on the main method's structures, stretched to each one's own lattice, which tend to agree better than separate relaxations would. VASP 6.6.1 repeated the main method's points, with its own PAW potentials at 600 eV, and a roughly converged run put another spin state of one structure 4.6 eV higher. Our DFT code's energies are on a shifted 2×2×1 k-mesh, at a cutoff of 540 eV (510 in HSE06). Its search for lower electronic states was on for each of those points, which were closed shells, without spin.", "numerical_checks": "For 55 cases in AlN, GaN and ZnO, a cell of 1.5 or 2 times the area, with longer columns, changed 54 bindings by 0.012 eV on average (7% of their mean size, and 0.15 eV at most, though some under 0.04 eV rose by half or more), and one by 0.22 eV, or 46% (GaN's N vacancy with a charge of +3, which took another form in the wider cell). But the barrier through the defect, less the clean wall's, fell in 46 of the 47 that have one, on average by about 100% of its mean size, and in nine enough to change its sign. For three defects in PbTiO₃, at 2.25 times the area, those two changes were 27% and 87%. For six at HfO₂'s Pbca wall, at twice the area, they were 7% and 104%, and for a charged vacancy the second changed sign. At another of HfO₂'s (010) walls three bindings fell by 8 to 38%, most for a charged vacancy that had held the wall partway through a step. So barriers, and such bindings, hold only for the cell that is named. Other walls of fluorites, and the niobates, hadn't been compared so. In 16 cases VASP's bindings on the same structures differed by 4% on average. Three times as many shaken copies changed none of 15 defects in AlN, HfO₂ and PbTiO₃ by over 1 meV, but shakes can miss a lower form altogether. Only fluorites can have had such starts, and the method says if they did. ", "series": ["The 180° wall on (10-10), the zigzag inversion boundary IDB*, in AlN, on its own relaxed lattice, with a defect at (0.333, 0.667, 0) and (0.667, 0.333, 0) of the non-polar parent's cell, in a supercell of 216 sites, changing the defect"], "lab_check": "No measured barrier or binding energy was found, nor any directly measured wall energy, so those are unchecked. The main method met five of six marks on walls' structure and gap, which were set beforehand. At GaN's (10-10) wall one domain's Ga layers lie 7.5 pm along c from the other's N layers, against a measured 8 ± 1 (7% less), and the wall expands by 4.7 pm, against 0 ± 4, which is the miss (1.7% of the planes' spacing; Labat et al., doi:10.1021/acsnano.5b03857). That plane is lower than (11-20), as is seen. The gap there is unchanged within 0.4%, where luminescence suggests a fall of 0.55% (arXiv:1607.04036). That met its mark only barely, so small changes of a gap shouldn't be trusted. In GaN with 31% Sc, the steps between facing columns are 2% larger for the metals, and 15% smaller for N, than those imaged in a film that its authors modelled at that share (arXiv:2312.08645).", "frame": "The wall lies in the xy plane, with the domain A above it and B below, and a step moves it upwards, so that B grows. From the non-polar parent, A's cations are shifted against its anions towards +x, and B's towards −x, and at a 90° wall both towards +z as well. A row is a line of atoms along x.", "meanings": "The binding energy is how far the lowest of the wall's places lies below the defect deep in the domain that it prefers. It's about zero or negative for a defect that repels the wall. The highest climb is the largest rise from any place to a later one as the wall passes, where steps beyond those calculated are taken to have the clean barrier.", "binding_energy_eV": {"r²SCAN+rVV10": 0.09, "r²SCAN": 0.09, "PBEsol": 0.104, "LDA": 0.101, "HSE06": 0.106, "r²SCAN+rVV10 in VASP": 0.092}, "energy_deep_in_B_less_that_deep_in_A_eV": {"r²SCAN+rVV10": 0.0, "r²SCAN": 0.0, "PBEsol": 0.0, "LDA": 0.0, "HSE06": 0.0, "r²SCAN+rVV10 in VASP": 0.0}, "clean_wall's_barrier_eV": {"r²SCAN+rVV10": 3.109, "r²SCAN": 3.11, "PBEsol": 2.868, "LDA": 2.976, "HSE06": 3.071, "r²SCAN+rVV10 in VASP": 3.146}, "barrier_of_the_step_through_the_defect_upwards_and_downwards_eV": {"r²SCAN+rVV10": [2.495, 2.505], "r²SCAN": [2.495, 2.514], "PBEsol": [2.307, 2.322], "LDA": [2.391, 2.394], "HSE06": [2.459, 2.484], "r²SCAN+rVV10 in VASP": [2.52, 2.536]}, "highest_climb_to_pass_the_defect_upwards_and_downwards_eV": {"r²SCAN+rVV10": [3.283, 3.226], "r²SCAN": [3.283, 3.226], "PBEsol": [3.04, 2.982], "LDA": [3.146, 3.091], "HSE06": [3.251, 3.184], "r²SCAN+rVV10 in VASP": [3.323, 3.265]}, "agreement": "The methods agree on the sign of the defect's binding energy to the wall, and span 15% of the largest value. The methods agree on the sign of the barrier of the step through the defect, as the mean of its two directions, less the clean wall's, and span 9% of the largest value. The methods agree on the sign of the highest climb to pass the defect, in the harder direction, less the clean wall's barrier, and span 7% of the largest value.", "as_the_wall_passes": {"states": ["defect deep in A", "wall 4.0 Å below the pair's middle", "top of band 1", "wall 1.3 Å below the pair's middle", "top of band 2", "wall 1.3 Å above the pair's middle", "top of band 3", "wall 4.0 Å above the pair's middle", "defect deep in B"], "energies_eV": {"r²SCAN+rVV10": [0.0, 0.005, 3.127, -0.08, 2.415, -0.09, 3.193, -0.033, 0.0], "r²SCAN": [0.0, 0.005, 3.128, -0.072, 2.423, -0.09, 3.193, -0.033, 0.0], "PBEsol": [0.0, 0.007, 2.877, -0.09, 2.217, -0.105, 2.935, -0.03, 0.0], "LDA": [0.0, 0.006, 2.99, -0.098, 2.292, -0.101, 3.044, -0.031, 0.0], "HSE06": [0.0, 0.006, 3.078, -0.081, 2.378, -0.106, 3.146, -0.032, 0.0], "r²SCAN+rVV10 in VASP": [0.0, 0.006, 3.16, -0.077, 2.444, -0.092, 3.23, -0.034, 0.0]}}, "in_r²SCAN+rVV10": {"clean_wall_energy_mJ_per_m2": 257, "single_domain": {"lattice_Å": {"a": 3.104, "c": 4.973}, "change_of_polarisation_as_the_wall_passes_by_Berry_phases_µC_per_cm2": 269.7}, "deep_in_A": {"Sc in place of Al": {"distances_to_the_nearest_counter_ions_Å": [2.01, 2.01, 2.06, 2.08, 2.91], "Bader_charge": 1.9}, "O in place of N": {"distances_to_the_nearest_counter_ions_Å": [1.9, 1.91, 1.93, 2.08, 3.22], "Bader_charge": -1.72}, "from_the_first_part_to_the_second_Å": [-0.6, 1.72, 1.01], "furthest_move_of_a_host_atom": "N, by 0.14 Å"}, "deep_in_B": {"Sc in place of Al": {"distances_to_the_nearest_counter_ions_Å": [2.01, 2.01, 2.06, 2.08, 2.91], "Bader_charge": 1.9}, "O in place of N": {"distances_to_the_nearest_counter_ions_Å": [1.9, 1.91, 1.93, 2.08, 3.22], "Bader_charge": -1.72}, "from_the_first_part_to_the_second_Å": [0.59, 1.72, 1.01], "furthest_move_of_a_host_atom": "N, by 0.14 Å"}, "at_the_lowest_of_the_wall's_places": {"Sc in place of Al": {"distances_to_the_nearest_counter_ions_Å": [1.99, 2.02, 2.05, 2.06, 2.93], "Bader_charge": 1.91}, "O in place of N": {"distances_to_the_nearest_counter_ions_Å": [1.87, 1.88, 1.99, 2.06, 3.24], "Bader_charge": -1.71}, "from_the_first_part_to_the_second_Å": [0.61, 1.72, 0.95], "furthest_move_of_a_host_atom": "Al, by 0.17 Å"}}, "from_the_last_filled_level_to_the_first_empty_one_on_the_k-mesh_deep_in_A_deep_in_B_and_at_the_lowest_place_eV": {"about": "The charged sheet bends the bands across this cell, which can narrow these by 1 eV or more, and in a squat cell its images can widen them. So they're neither the crystal's gap nor a lone defect's level.", "r²SCAN+rVV10": [4.46, 4.46, 4.51], "HSE06": [5.48, 5.48, 5.52], "with_the_walls_and_no_defect": {"r²SCAN+rVV10": 5.5, "HSE06": 6.26}}, "structure_in_r²SCAN+rVV10": {"about": "The atoms within 3.9 Å of the first-named part of the defect at the lowest of the wall's places, in Å from it.", "atoms": ["Sc 0.000 0.000 0.000", "N 0.552 -1.682 0.918", "N 0.552 -0.029 -1.942", "N -2.053 -0.013 -0.020", "O 0.608 1.725 0.954", "N 2.931 -0.008 -0.015", "Al 2.461 -1.608 0.877", "Al 2.433 -0.025 -1.871", "Al -2.581 -1.584 0.848", "Al -0.081 -3.147 -0.015", "Al -2.627 1.535 0.843", "Al 2.588 1.575 0.895", "Al -0.078 1.531 -2.763", "Al -0.083 3.159 -0.026", "Al -2.587 -0.027 -1.840", "Al -0.073 -1.598 -2.756", "Al 0.639 -1.595 2.776", "Al 0.668 1.574 2.827", "N 0.036 -0.002 3.567", "N 0.515 3.056 -1.793", "N -1.951 3.059 -0.012", "N 0.513 -3.133 -1.810", "N -1.974 1.523 -2.715", "N -1.968 -3.127 -0.024", "N -1.973 -1.578 -2.713"]}, "run_times": ["r²SCAN+rVV10 relaxation of the unit cell in our DFT code, with starts or steps proposed by the learned potential PET-MAD, and its Berry phases (4 atoms): 26 s on 8 vCPUs (AMD EPYC).", "r²SCAN+rVV10 relaxations and elastic bands of a clean wall in our DFT code, with starts or steps proposed by the learned potential PET-MAD (36 atoms): 259 s on 8 vCPUs (AMD EPYC).", "r²SCAN+rVV10 single points in our DFT code, with a search for lower electronic states, 2 runs (36 to 216 atoms): 39 to 346 s each on 8 vCPUs (AMD EPYC).", "r²SCAN+rVV10 relaxations and elastic bands of the clean wall in the defect's cell, in our DFT code, with starts or steps proposed by the learned potential PET-MAD (216 atoms): 1,138 s on 16 vCPUs (AMD EPYC).", "r²SCAN+rVV10 relaxations of the defect with the wall at one place, in our DFT code, with starts or steps proposed by the learned potential PET-MAD, 6 runs (216 atoms): 111 to 160 s each on 16 vCPUs (AMD EPYC).", "r²SCAN+rVV10 relaxations in our DFT code, where the defect's forms at the wall's places differed, from each other's: 6 s on 16 vCPUs (AMD EPYC).", "r²SCAN+rVV10 elastic bands of one step of the wall, in our DFT code, with starts or steps proposed by the learned potential PET-MAD, 3 runs (216 atoms): 619 to 764 s each on 16 vCPUs (AMD EPYC).", "r²SCAN relaxation of the unit cell in our DFT code, with starts or steps proposed by the learned potential PET-MAD, and its Berry phases (4 atoms): 22 s on 8 vCPUs (AMD EPYC).", "r²SCAN single points in our DFT code, with a search for lower electronic states (216 atoms): 166 s on 8 vCPUs (AMD EPYC).", "PBEsol relaxation of the unit cell in our DFT code, with starts or steps proposed by the learned potential PET-MAD, and its Berry phases (4 atoms): 20 s on 8 vCPUs (AMD EPYC).", "PBEsol single points in our DFT code, with a search for lower electronic states (216 atoms): 149 s on 8 vCPUs (AMD EPYC).", "LDA relaxation of the unit cell in our DFT code, with starts or steps proposed by the learned potential PET-MAD, and its Berry phases (4 atoms): 17 s on 8 vCPUs (AMD EPYC).", "LDA single points in our DFT code, with a search for lower electronic states (216 atoms): 111 s on 8 vCPUs (AMD EPYC).", "HSE06 relaxation of the unit cell in our DFT code, with starts or steps proposed by the learned potential PET-MAD (4 atoms): 19 s on 8 vCPUs (AMD EPYC).", "HSE06 single points in our DFT code, with a search for lower electronic states, 2 runs (216 atoms): 57 to 96 s each on one H200.", "r²SCAN+rVV10 single points in our DFT code, with a search for lower electronic states (216 atoms): 1,093 s on 16 vCPUs (Intel Xeon).", "r²SCAN single points in our DFT code, with a search for lower electronic states (216 atoms): 847 s on 16 vCPUs (AMD EPYC).", "PBEsol single points in our DFT code, with a search for lower electronic states (216 atoms): 213 s on 16 vCPUs (AMD EPYC).", "LDA single points in our DFT code, with a search for lower electronic states (216 atoms): 177 s on 16 vCPUs (AMD EPYC)."]}